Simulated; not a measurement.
{"formula": "LaPtIn", "space_group": "P-62m", "property": "electron–phonon coupling and superconductivity", "method": {"name": "Harmonic phonons and their coupling to the electrons by linear response in PBEsol, with spin–orbit coupling, and then the isotropic Eliashberg equations, with an assumed μ* of 0.13, the conventional value (arXiv:cond-mat/9604124), which we take at the phonons' root mean square energy", "program": "dft", "known_error": "In our tests on 11 heavy superconductors it gave 0.4 to 3.4 times the measured transition temperatures, and typically 0.8 times."}, "notes": ["The mesh of phonons stands for a supercell 12 Å wide. The electrons' smearing of 0.4 eV, with which the phonons were calculated, can hide a weak charge-density wave. For the sums over the Fermi surface, the phonons and their coupling were interpolated onto a much denser mesh.", "Our own script gets the gap at 0 K, which is Δ and not 2Δ, from the isotropic transition by Mitrović's fit, the coherence length from that gap, and the penetration depth from λ and the plasma energy, as means over directions for a crystal without defects.", "It's in PBEsol since we don't run r²SCAN's linear response with spin–orbit coupling."], "caution": "Some of these results are doubtful; see the notes after them.", "structure": {"cell": {"a": 7.774, "c": 4.129}, "sites": [["La", "3f", 0.4135, 0, 0], ["Pt", "1a", 0, 0, 0], ["Pt", "2d", "1/3", "2/3", 0.5], ["In", "3g", 0.7535, 0, 0.5]], "relaxed_in": "r²SCAN", "starting_structure": "a calculated one from the Materials Project"}, "values": {"electron_phonon_coupling_lambda": 0.43, "lambda_by_the_element_that_moves": {"La": 0.15, "Pt": 0.16, "In": 0.13}, "three_lowest_branches_share_of_lambda_percent": 20, "most_strongly_coupled_share_of_the_zone_that_gives_half_of_lambda_percent": 47, "superconducting_temperature_K": 0.33, "superconducting_temperature_at_other_mu_star_K": {"0.10": 0.69, "0.16": 0.13}, "superconducting_temperature_anisotropic_K": 0.34, "superconducting_temperature_by_mcmillans_formula_K": 0.38, "superconducting_temperature_by_allen_and_dynes_formula_K": 0.39, "superconducting_gap_meV": 0.051, "london_penetration_depth_nm": 81, "coherence_length_nm": 970, "sommerfeld_coefficient_with_phonon_enhancement_mJ_per_K2_per_mol_of_formula_units": 6.8, "states_of_both_spins_at_fermi_level_per_eV_per_atom": 0.67, "plasma_energy_eV": 2.9, "root_mean_square_fermi_speed_1e6_m_per_s": 0.34, "coupling_weighted_logarithmic_mean_phonon_energy_meV": 10, "coupling_weighted_root_mean_square_phonon_energy_meV": 12, "lambda_times_mean_square_phonon_energy_meV2": 60, "phonon_energy_below_which_half_of_lambda_lies_meV": 10, "highest_phonon_energy_meV": 21}, "measured": ["The measured Sommerfeld coefficient is 7.34 mJ/K² per mole of formula units, at a low temperature, from the heat capacity, on a polycrystal (Su et al., arXiv:2107.09895, 2021).", "A measured coefficient includes the enhancement of the electrons' mass by phonons and by spin fluctuations.", "Measured: Sommerfeld coefficient 2.45 mJ/(K² mol of atoms) (at a low temperature, from the heat capacity, on a polycrystal)."], "ground_state": {"method": "r²SCAN", "program": "dft", "energy_above_hull_meV_per_atom": 0, "magnetic_order": "none"}, "notes_on_the_results": {"notes": ["The values aren't for the structure given, but for the one to which it relaxes again in PBEsol without spin–orbit coupling, where its volume is 3.3% smaller.", "The anisotropic transition temperature is from equations that let the gap vary over the Fermi surface, and follow the density of states away from the Fermi level. At a quarter of that temperature, the middle 90% of the states at the Fermi level have gaps of 0.047 to 0.058 meV, a spread of 21% of their mean. With a transition under 1 K, that spread is unsure, and isn't among the values.", "With an eighth of the points on the mesh for the Fermi surface, λ comes out within 1%, and the transition within 0.1 K. The full mesh's density of states is within 3% of the converged one. The phonons' own mesh wasn't refined. At q = (0, 0, 0.5) and q = (0.5, 0, 0.5) in the reciprocal axes of the cell that is given, where a distortion would double the primitive cell, the phonons are merely interpolated, so an instability there could be missed.", "The remaining notes are on the crystal's structure and ground state.", "Learned potentials relaxed some other structures of this formula and put them higher, and DFT didn't calculate them, so one may still be lower."]}, "run_times": {"this_property": ["PBEsol single point, 2 runs (9 atoms): 7 s (54 k-points) and 23 s (588 k-points) on 4 vCPUs (AMD EPYC).", "PBEsol relaxation (9 atoms, 225 k-points, 5 steps): 24 s on 4 vCPUs (AMD EPYC).", "PBEsol relaxation (9 atoms, 588 k-points, 4 steps): 11 s on 16 vCPUs (AMD EPYC).", "PBEsol+SOC DFPT electron–phonon coupling with its ground state, Boltzmann resistivity and Eliashberg equations (9 atoms, 324 k-points, 12-point q-mesh, 6,144-point fine k- and q-mesh): 48 min on 60 vCPUs (Intel Xeon).", "Together these used 48 vCPU-hours."]}}